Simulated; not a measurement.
{"formula": "Cs2LiRhI6", "space_group": "P-3m1", "property": "spin–orbit splittings at the band edges", "method": {"name": "r²SCAN with spin–orbit coupling", "program": "dft", "known_error": "In our tests on 11 semiconductors with no atom heavier than tellurium, r²SCAN's split-off energies were typically 5% under the measured ones (in Carrier and Wei, arXiv:cond-mat/0403409), while its gaps are usually too narrow, and its spin splittings have had only one test against measurement (Sakano et al., arXiv:1205.3005)."}, "notes": ["The bands, and so the gap, were made self-consistent with spin–orbit coupling, with no atom moved.", "The crystal has an inversion, which with time reversal keeps every level twofold, so no band's spins are split.", "The remaining notes are on the crystal's structure and ground state.", "In our tests on compounds of Rh, Ir, Pd, Pt or Au with oxygen or a halogen, the gap in r²SCAN+rVV10 was typically 30 to 50% narrower than HSE06's, which may itself be too wide.", "With spin–orbit coupling a gap in r²SCAN+rVV10 is usually too narrow, so it needn't be nearer the real one than the gap without."], "structure": {"cell": {"a": 7.974, "c": 6.839}, "sites": [["Cs", "2d", "1/3", "2/3", 0.2571], ["Li", "1a", 0, 0, 0], ["Rh", "1b", 0, 0, 0.5], ["I", "6i", 0.1607, 0.8393, 0.7262]], "relaxed_in": "r²SCAN+rVV10", "starting_structure": "a calculated one, made by putting other elements into a structure from the Materials Project or the Crystallography Open Database and relaxing it with the learned potential PET-OMat"}, "values": {"r²SCAN_gap_without_the_coupling_eV": 1.36, "r²SCAN_gap_with_the_coupling_eV": 1.25, "valence_top_at": "Γ", "conduction_bottom_at": "L", "valence_spin_splitting_meV": 0, "valence_spin_splitting_coefficient_α_eV_Å": 0, "conduction_spin_splitting_meV": 0, "conduction_spin_splitting_coefficient_α_eV_Å": 0}, "ground_state": {"method": "r²SCAN+rVV10", "program": "dft", "energy_above_hull_meV_per_atom": 1, "magnetic_order": "none"}, "notes_on_the_results": {"notes": ["Without the coupling, neither edge is a threefold level that lies clear of the other bands, so no split-off energy is given."]}, "run_times": {"this_property": ["r²SCAN single point, 2 runs (10 atoms): 7 s (36 k-points) and 12 s (150 k-points) on 4 vCPUs (Intel Xeon).", "r²SCAN single point with band energies, 2 runs (10 atoms, 36 k-points): 14 s (bands at 34 k-points) and 16 s (bands at 41 k-points) on 4 vCPUs (Intel Xeon).", "r²SCAN+SOC single point with band energies (10 atoms, 36 k-points, with a search for the band edges over many further k-points): 14 s on 16 vCPUs (Intel Xeon).", "Together these used 7.0 vCPU-minutes."]}}